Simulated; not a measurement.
{"series": "Core levels after a step on bare Pt(111): CoCp(CO)₂ loses one CO after another, the first as it arrives from the gas", "what_changes": "the number of ligands already lost", "about": "These values are gathered from the members' own records, and the series may have further members that aren't given here. A pair of members is compared in the methods that have both. The methods disagree on it if two put it in opposite orders, each by more than any stated margin, and it's otherwise too close to tell if one is within that margin. Signs are counted likewise. A percentage is null where the mean size is within the margin. Agreement between methods doesn't show that they're right.", "quantities": [{"quantity": "Co 2p3/2 binding energy from the Fermi level, in eV", "methods_and_checks": ["Plane-wave PAW DFT in VASP 6.6.1, as the difference of total energies with and without a core hole, corrected on a surface for the hole's periodic images. Each functional takes the same structure, which r²SCAN+rVV10 in our DFT code relaxed, mostly from a learned potential's proposal. Each element's binding energies are tied to one measured line, so the functionals' agreement on their size shows little, and it's their changes between members that test them. The runs have a frozen core, and on our test molecules r²SCAN's 2p shifts of Al, Si, P and S were on average 6 to 7% larger than all-electron PySCF's, by up to 0.6 eV, and some metals' were off by as large a share or more. A small shift whose initial- and final-state parts nearly cancel can be off by a larger one. A member with unlike atoms of an element gives the sort that its note names. Unless the quantity names an element, that atom can be of another element from one member to the next, as the one that binds comes first. Outside metals each face has its own zero, its vacuum level, so a change of binding energy between faces includes that of their potentials, and spectra wouldn't show it as it stands. Members can differ in their site and coverage, and their own records have the known errors."], "members": [{"member": "0", "note": "2p3/2 of Co in C6H5CoO, bonded to 6 C, and to 2 Pt of the surface; its own record has a doubt; its sort is unchecked against measurements", "r²SCAN": 778.63, "RPBE": 778.62, "PBEsol": 778.65}, {"member": "1", "note": "2p3/2 of Co in C5H5Co, bonded to 5 C, and to 3 Pt of the surface; its own record has a doubt; its sort is unchecked against measurements", "r²SCAN": 778.43, "RPBE": 778.39, "PBEsol": 778.4}], "agreement": {"margin": 0.1, "all methods": {"on_each_member's_sign": {"agree": 2, "disagree": 0}, "on_each_pair's_order": {"agree": 1, "disagree": 0}}, "RPBE against r²SCAN": {"on_each_member's_sign": {"agree": 2, "disagree": 0}, "on_each_pair's_order": {"agree": 1, "disagree": 0}, "mean_difference": -0.025, "mean_absolute_difference_as_percent_of_the_mean_size": 0.0, "mean_absolute_difference_in_changes_between_members_as_percent_of_their_mean_size": 15.0}, "PBEsol against r²SCAN": {"on_each_member's_sign": {"agree": 2, "disagree": 0}, "on_each_pair's_order": {"agree": 1, "disagree": 0}, "mean_difference": -0.005, "mean_absolute_difference_as_percent_of_the_mean_size": 0.0, "mean_absolute_difference_in_changes_between_members_as_percent_of_their_mean_size": 25.0}}}, {"quantity": "C 1s binding energy from the Fermi level, in eV", "methods_and_checks": ["Plane-wave PAW DFT in VASP 6.6.1, as the difference of total energies with and without a core hole, corrected on a surface for the hole's periodic images. Each functional takes the same structure, which r²SCAN+rVV10 in our DFT code relaxed, mostly from a learned potential's proposal. Each element's binding energies are tied to one measured line, so the functionals' agreement on their size shows little, and it's their changes between members that test them. The runs have a frozen core, and on our test molecules r²SCAN's 2p shifts of Al, Si, P and S were on average 6 to 7% larger than all-electron PySCF's, by up to 0.6 eV, and some metals' were off by as large a share or more. A small shift whose initial- and final-state parts nearly cancel can be off by a larger one. A member with unlike atoms of an element gives the sort that its note names. Unless the quantity names an element, that atom can be of another element from one member to the next, as the one that binds comes first. Outside metals each face has its own zero, its vacuum level, so a change of binding energy between faces includes that of their potentials, and spectra wouldn't show it as it stands. Members can differ in their site and coverage, and their own records have the known errors."], "members": [{"member": "0", "note": "1s of C in CO, bonded to O, and to 2 Pt of the surface; its own record has a doubt; its sort is unchecked against measurements", "r²SCAN": 286.07, "RPBE": 285.96, "PBEsol": 286.15}, {"member": "1", "note": "1s of C in CO, bonded to O, and to 3 Pt of the surface; its own record has a doubt; its sort is unchecked against measurements", "r²SCAN": 285.76, "RPBE": 285.71, "PBEsol": 285.9}], "agreement": {"margin": 0.1, "all methods": {"on_each_member's_sign": {"agree": 2, "disagree": 0}, "on_each_pair's_order": {"agree": 1, "disagree": 0}}, "RPBE against r²SCAN": {"on_each_member's_sign": {"agree": 2, "disagree": 0}, "on_each_pair's_order": {"agree": 1, "disagree": 0}, "mean_difference": -0.08, "mean_absolute_difference_as_percent_of_the_mean_size": 0.0, "mean_absolute_difference_in_changes_between_members_as_percent_of_their_mean_size": 19.4}, "PBEsol against r²SCAN": {"on_each_member's_sign": {"agree": 2, "disagree": 0}, "on_each_pair's_order": {"agree": 1, "disagree": 0}, "mean_difference": 0.11, "mean_absolute_difference_as_percent_of_the_mean_size": 0.0, "mean_absolute_difference_in_changes_between_members_as_percent_of_their_mean_size": 19.4}}}, {"quantity": "O 1s binding energy from the Fermi level, in eV", "methods_and_checks": ["Plane-wave PAW DFT in VASP 6.6.1, as the difference of total energies with and without a core hole, corrected on a surface for the hole's periodic images. Each functional takes the same structure, which r²SCAN+rVV10 in our DFT code relaxed, mostly from a learned potential's proposal. Each element's binding energies are tied to one measured line, so the functionals' agreement on their size shows little, and it's their changes between members that test them. The runs have a frozen core, and on our test molecules r²SCAN's 2p shifts of Al, Si, P and S were on average 6 to 7% larger than all-electron PySCF's, by up to 0.6 eV, and some metals' were off by as large a share or more. A small shift whose initial- and final-state parts nearly cancel can be off by a larger one. A member with unlike atoms of an element gives the sort that its note names. Unless the quantity names an element, that atom can be of another element from one member to the next, as the one that binds comes first. Outside metals each face has its own zero, its vacuum level, so a change of binding energy between faces includes that of their potentials, and spectra wouldn't show it as it stands. Members can differ in their site and coverage, and their own records have the known errors."], "members": [{"member": "0", "note": "1s of O in CO, bonded to C; its own record has a doubt; its sort is unchecked against measurements", "r²SCAN": 531.03, "RPBE": 531.02, "PBEsol": 531.11}, {"member": "1", "note": "1s of O in CO, bonded to C; its own record has a doubt; its sort is unchecked against measurements", "r²SCAN": 530.38, "RPBE": 530.42, "PBEsol": 530.51}], "agreement": {"margin": 0.1, "all methods": {"on_each_member's_sign": {"agree": 2, "disagree": 0}, "on_each_pair's_order": {"agree": 1, "disagree": 0}}, "RPBE against r²SCAN": {"on_each_member's_sign": {"agree": 2, "disagree": 0}, "on_each_pair's_order": {"agree": 1, "disagree": 0}, "mean_difference": 0.015, "mean_absolute_difference_as_percent_of_the_mean_size": 0.0, "mean_absolute_difference_in_changes_between_members_as_percent_of_their_mean_size": 7.7}, "PBEsol against r²SCAN": {"on_each_member's_sign": {"agree": 2, "disagree": 0}, "on_each_pair's_order": {"agree": 1, "disagree": 0}, "mean_difference": 0.105, "mean_absolute_difference_as_percent_of_the_mean_size": 0.0, "mean_absolute_difference_in_changes_between_members_as_percent_of_their_mean_size": 7.7}}}, {"quantity": "shift from the substrate's own line, of a surface atom that the species has changed, in eV", "methods_and_checks": ["Plane-wave PAW DFT in VASP 6.6.1, as the difference of total energies with and without a core hole, corrected on a surface for the hole's periodic images. Each functional takes the same structure, which r²SCAN+rVV10 in our DFT code relaxed, mostly from a learned potential's proposal. Each element's binding energies are tied to one measured line, so the functionals' agreement on their size shows little, and it's their changes between members that test them. The runs have a frozen core, and on our test molecules r²SCAN's 2p shifts of Al, Si, P and S were on average 6 to 7% larger than all-electron PySCF's, by up to 0.6 eV, and some metals' were off by as large a share or more. A small shift whose initial- and final-state parts nearly cancel can be off by a larger one. A member with unlike atoms of an element gives the sort that its note names. Unless the quantity names an element, that atom can be of another element from one member to the next, as the one that binds comes first. Outside metals each face has its own zero, its vacuum level, so a change of binding energy between faces includes that of their potentials, and spectra wouldn't show it as it stands. Members can differ in their site and coverage, and their own records have the known errors."], "members": [{"member": "0", "note": "4f7/2 of surface Pt bonded to 9 Pt, and to C of the species; its own record has a doubt; its sort is unchecked against measurements", "r²SCAN": 0.5, "RPBE": 0.43, "PBEsol": 0.4}, {"member": "1", "note": "4f7/2 of surface Pt bonded to 9 Pt, and to C of the species; its own record has a doubt; its sort is unchecked against measurements", "r²SCAN": 0.16, "RPBE": 0.11, "PBEsol": 0.09}], "agreement": {"margin": 0.1, "all methods": {"on_each_member's_sign": {"agree": 1, "disagree": 0, "too_close_to_tell": 1}, "on_each_pair's_order": {"agree": 1, "disagree": 0}}, "RPBE against r²SCAN": {"on_each_member's_sign": {"agree": 2, "disagree": 0}, "on_each_pair's_order": {"agree": 1, "disagree": 0}, "mean_difference": -0.06, "mean_absolute_difference_as_percent_of_the_mean_size": 18.2, "mean_absolute_difference_in_changes_between_members_as_percent_of_their_mean_size": 5.9}, "PBEsol against r²SCAN": {"on_each_member's_sign": {"agree": 1, "disagree": 0, "too_close_to_tell": 1}, "on_each_pair's_order": {"agree": 1, "disagree": 0}, "mean_difference": -0.085, "mean_absolute_difference_as_percent_of_the_mean_size": 25.8, "mean_absolute_difference_in_changes_between_members_as_percent_of_their_mean_size": 8.8}}}]}